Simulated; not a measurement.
{"formula": "LaSc5Al4", "space_group": "P4/mmm", "property": "electric field gradients and quadrupole couplings", "method": {"name": "r²SCAN", "program": "dft", "known_error": "In our tests on 74 crystals, 83 quadrupole couplings of various elements lay typically 10% from the measured ones, and within 25% four times in five, though small ones can be far off."}, "notes": ["The gradients are for atoms at rest. Vzz is the tensor's principal value of largest size. A coupling is the size of eQVzz/h, for the isotope's tabulated quadrupole moment Q (Stone, IAEA, INDC(NDS)-0833, 2021). A site's number counts its element's sites in the structure's order."], "caution": "Some of these results are doubtful; see the notes after them.", "structure": {"cell": {"a": 3.373, "c": 18.873}, "sites": [["La", "1a", 0, 0, 0], ["Sc", "1d", 0.5, 0.5, 0.5], ["Sc", "2h", 0.5, 0.5, 0.1402], ["Sc", "2h", 0.5, 0.5, 0.3216], ["Al", "2g", 0, 0, 0.2301], ["Al", "2g", 0, 0, 0.4107]], "relaxed_in": "r²SCAN", "starting_structure": "a calculated one from the Alexandria database"}, "values": {"sites": {"La": {"Vzz_1e21_V_per_m2": -15.2, "asymmetry": 0.0, "isotope": "139La", "quadrupole_coupling_size_MHz": 75.6, "highest_NQR_line_MHz": 16.2}, "Sc1": {"Vzz_1e21_V_per_m2": -0.01}, "Sc2": {"Vzz_1e21_V_per_m2": 0.06, "asymmetry": 0.0, "isotope": "45Sc", "quadrupole_coupling_size_MHz": 0.297, "highest_NQR_line_MHz": 0.064}, "Sc3": {"Vzz_1e21_V_per_m2": -0.08, "asymmetry": 0.0, "isotope": "45Sc", "quadrupole_coupling_size_MHz": 0.406, "highest_NQR_line_MHz": 0.087}, "Al1": {"Vzz_1e21_V_per_m2": -0.68, "asymmetry": 0.0, "Vzz_axis": "along c", "isotope": "27Al", "quadrupole_coupling_size_MHz": 2.41, "highest_NQR_line_MHz": 0.724}, "Al2": {"Vzz_1e21_V_per_m2": -0.06, "asymmetry": 0.0, "Vzz_axis": "along c", "isotope": "27Al", "quadrupole_coupling_size_MHz": 0.21, "highest_NQR_line_MHz": 0.063}}}, "ground_state": {"method": "r²SCAN", "program": "dft", "energy_above_hull_meV_per_atom": 48, "magnetic_order": "none"}, "notes_on_the_results": {"notes": ["By Löwdin's projections, Al1's p orbital along the axis of Vzz holds 0.93 electrons, and the two across it 0.82 each on average; Al2's p orbital along the axis of Vzz holds 0.84 electrons, and the two across it 0.83 each on average. These counts move charge from anions to cations, so they compare only between sites with like neighbours, and to about 0.03 electron. In our tests an imbalance of under 0.2 electron followed the gradient poorly.", "At La, Sc1, Sc2 and Sc3, a coarser mesh of k-points may change the gradient by up to a quarter, or by 0.04 × 10²¹ V/m² where it is small.", "At Sc1 the asymmetry comes out as 0.00, and 45Sc's coupling and highest NQR line as 0.039 and 0.008 MHz. Only Vzz is given as a value, and it shows only that the gradient is near zero, since in a metal so small a one may be mostly the k-mesh's noise."]}, "run_times": {"this_property": ["r²SCAN single point with electric field gradients, 2 runs (10 atoms): 8 s (1,734 k-points) and 11 s (900 k-points) on 16 vCPUs (AMD EPYC).", "r²SCAN single point (10 atoms, 484 k-points): 19 s on 4 vCPUs (AMD EPYC).", "Together these used 6.3 vCPU-minutes."]}}